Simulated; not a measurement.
{"formula": "Pt2FeAl", "space_group": "I4/mmm", "property": "relaxed structure and formation energy", "method": {"name": "r²SCAN", "program": "our DFT code", "known_error": "On magnetic metals in our tests, it missed measured formation enthalpies by 0.08 eV per atom and volumes by 2% on average. Its competing phases and elements may have used any of our builds. Put on one zero, their energies agreed within 0.13 meV per atom in nine of ten, but about one magnetic run in fifty ended in another state."}, "notes": ["A learned potential took the relaxation's first steps, and DFT finished it. No distortion of lower symmetry was looked for, except any that an order of spins or orbitals brings, so the crystal may be unstable against one.", "The values with spin–orbit coupling rest on a further run, with no atom moved and the spins started along c. All the others leave it out. In our tests on six compounds, our DFT code and VASP differed by 0.01 eV per atom on average in the coupling's effect on the formation energy.", "The hull is built from a list of measured and predicted phases of these elements, in the same method. Most of those were relaxed by a learned potential and then loosely by DFT, which in a few left the potential's cell as it was.", "In our tests the cohesive energies of 22 transition metals missed by 0.4 eV per atom on average, and a compound carries its elements' errors in proportion.", "The states at the Fermi level are averaged over about 0.1 eV.", "The formation energy is relative to fcc Pt, ferromagnetic bcc Fe and fcc Al.", "r²SCAN puts the magnetic metals Cr, Fe and Co too low in energy beside many of their compounds, so one that has been made can seem unstable, most of all where that element is among its competing phases. In our tests, the formation energies of CoSb, Co₂P, Zr₂Co, HfCo₂, FeGe, FeSi and Cr₃Si lay about 0.1 to 0.2 eV per atom above measured ones, but those of Pt's alloys with Cr or Fe (CrPt₃, FePt, FePt₃ and Fe₃Pt) lay about as far below.", "r²SCAN can give a metal moments that are too large, or that the real one lacks, and can choose the wrong order."], "structure": {"cell": {"a": 3.933, "c": 7.289}, "sites": [["Pt", "4d", 0, 0.5, 0.25], ["Fe", "2a", 0, 0, 0], ["Al", "2b", 0, 0, 0.5]], "relaxed_in": "r²SCAN", "before_relaxation": {"source": "a calculated one from the Alexandria database", "space_group": "I4/mmm", "cell": {"a": 3.961, "c": 7.306}, "sites": [["Pt", "4d", 0, 0.5, 0.25], ["Fe", "2a", 0, 0, 0], ["Al", "2b", 0, 0, 0.5]]}}, "values": {"formation_energy_eV_per_atom": -0.688, "energy_above_hull_meV_per_atom": 38, "cohesive_energy_eV_per_atom": 5.59, "band_gap_eV": 0.0, "states_at_fermi_level_per_eV_per_atom": 0.31, "unenhanced_sommerfeld_coefficient_mJ_per_K2_per_mol_of_atoms": 0.74, "density_g_per_cm3": 13.93, "volume_Å3_per_atom": 14.09, "magnetic_order": "ferromagnetic", "kind_of_order_is_decided_in_this_method": true, "net_moment_μB_per_formula_unit": 3.41, "formation_energy_with_spin_orbit_eV_per_atom": -0.664, "band_gap_with_spin_orbit_eV": 0.0, "states_at_fermi_level_with_spin_orbit_per_eV_per_atom": 0.35, "dimensions_of_bonding": 3, "is_polar": false, "nearest_neighbours_Å": {"Pt–Al": 2.68, "Pt–Fe": 2.68}, "neighbours": {"Pt": "4 Fe at 2.68 Å, 4 Al at 2.68 Å and 4 Pt at 2.78 Å [cuboctahedron]", "Fe": "8 Pt at 2.68 Å and 4 Al at 2.78 Å [cuboctahedron]", "Al": "8 Pt at 2.68 Å and 4 Fe at 2.78 Å [cuboctahedron]"}, "shortest_distances_of_other_pairs_Å": {"Fe–Fe": 3.93, "Al–Al": 3.93}, "lowest_mixture_of_other_formulas": [{"formula": "PtAl", "space_group": "P2_13", "share_of_atoms": 0.5, "formation_energy_eV_per_atom": -1.11, "structure_is_from": "the Materials Project"}, {"formula": "FePt", "space_group": "P4/mmm", "share_of_atoms": 0.5, "formation_energy_eV_per_atom": -0.341, "structure_is_from": "the Materials Project"}], "energy_above_that_mixture_meV_per_atom": 38}, "notes_on_the_results": {"notes": ["Another structure of this formula, one built by analogy with a form of Pt₂MnAl, in space group Fm-3m, lies 60 meV per atom above the crystal."]}, "run_times": {"relaxation_and_ground_state": ["The learned potential PET-OMat, first guess at the structure, which DFT may not use (4 atoms): 10 s on 4 vCPUs (AMD EPYC).", "Our DFT code, r²SCAN single point, 10 runs: from 5 s (4 atoms, 800 k-points, light settings) to 30 s (16 atoms, 200 k-points, spin-polarised, light settings) on 4 vCPUs (Intel Xeon), summing to 2.5 min.", "Our DFT code, r²SCAN single point, 4 runs (spin-polarised): from 8 s (16 atoms, 216 k-points, light settings) to 19 s (8 atoms, 810 k-points) on 16 vCPUs, summing to 54 s.", "Our DFT code, r²SCAN relaxation (4 atoms, 800 k-points, spin-polarised, 4 steps): 12 s on 4 vCPUs (Intel Xeon).", "Our DFT code, r²SCAN relaxation, 5 runs (spin-polarised): from 15 s (8 atoms, 320 k-points, 7 steps) to 39 s (8 atoms, 810 k-points, 6 steps) on 16 vCPUs (Intel Xeon), summing to 2.3 min.", "Our DFT code, r²SCAN single point with band energies (4 atoms, 3,888 k-points, bands at 301 k-points, spin-polarised): 19 s on 16 vCPUs (Intel Xeon).", "Our DFT code, r²SCAN single point with density of states (4 atoms, 15×15×15 k-mesh, spin-polarised): 20 s on 16 vCPUs (Intel Xeon).", "Our DFT code, r²SCAN+SOC single point with density of states (4 atoms, 15×15×15 k-mesh): 52 s on 16 vCPUs (Intel Xeon).", "Together these used 87 vCPU-minutes."]}}